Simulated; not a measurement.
{"material": "Ni(001) on Ta-ended TaN(0001) (tungsten carbide structure)", "family": "metal films on conducting carbides and nitrides", "design": {"metal": "Ni(001)", "substrate": "theta-TaN(0001):Ta"}, "interface": "Ni(001) on Ta-ended TaN(0001) (tungsten carbide structure)", "metal_structure": "fcc", "model": "A clean film on a clean face, at 0 K. It is strained to a common cell with at least six of its atoms to a layer, and never to a smaller one or a multiple of that, even where the two lattices match, so it usually meets the face at many different sites. The work of adhesion is the work to part them, or twice the metal's surface energy if that is less. The contact angle follows from it by the Young–Dupré equation.", "method": "r²SCAN+rVV10 with PAW at 450 eV, in the DFT code. The learned potential PET-MAD searched for the face's reconstruction and the film's placing, and DFT relaxed the lowest that it found, with the ceramic's lower half held and the film's outer layers rigid. There is no dipole correction. Each material's crystal and surface energy, and an insulator's band edges, were calculated once beforehand, and aren't among this design's timed runs.", "check_against_measurements": {"summary": "The work of adhesion was compared with published wetting, mostly read at second hand (Samsonov 1980, Xiao 1996, Nicholas 1998, Frage 2002, and others). Nearly all is of liquid drops, whose works were divided by 0.78, the median ratio of the liquids' measured tensions to the calculated surface energies. Only six pairs on these crystals were scored, too few for a verdict. Changes between Ag, Cu, Co and Ni on TiN were 0.89 J/m² off, against 1.68 for predicting none. The one change of substrate was 2.7 J/m² off, against a single doubtful angle for Co on ZrN, so the least change is supported only for a change of metal. On TiN and TiC, Ag, Cu, Co and Sn came out 0.5 to 1.2 J/m² too high. Pairs that reacted in the laboratory or were disputed were left out, though some are allowed here, such as Co on TiC. The angle was not scored, and the height is unchecked. Those six are all on the rock salt structure. Two that were found later, Cu on Mo₂C and Ag on Ti₂SnC, were missed by 0.1 and 0.2 J/m². The second was calculated to wet fully, so its value is just twice silver's surface energy. The other structures are unchecked, as are films of Sb, Bi and compounds.", "properties": {"work of adhesion": {"bar": "missed, with an error in a change of 1.30 J/m² where at most 0.45 was allowed, on 4 independent changes where 8 were needed", "least_change_taken_as_resolved": "1.5 J/m²"}}}, "warnings": ["This face's ending names its highest atoms, or an ionic crystal's highest cation, which needn't make up its whole outer plane.", "The pair was screened for reactions by a potential with no spin, which can miss this metal's."], "work_of_adhesion_J_per_m2": 5.83, "work_to_part_J_per_m2": 6.25, "work_to_part_before_sides_relax_J_per_m2": 6.34, "work_to_part_by_PET_MAD_J_per_m2": 6.58, "given_back_as_sides_relax_J_per_m2": {"film": 0.08, "ceramic": 0.02}, "contact_angle_degrees": 0, "metal_surface_energy_J_per_m2": 2.91, "ceramic_surface_energy_mean_of_both_faces_J_per_m2": 4.51, "first_layer_above_highest_ceramic_atom_angstrom": 2.06, "first_layer_to_nearest_ceramic_atom": {"Ni–Ta": {"least_angstrom": 2.44, "mean_angstrom": 2.49, "film_atoms": 6, "film_atoms_near_the_least": 6, "near_means_within_angstrom": 0.35}, "Ni–N": {"least_angstrom": 3.52, "mean_angstrom": 3.65, "film_atoms": 6, "film_atoms_near_the_least": 6, "near_means_within_angstrom": 0.35}}, "in_the_top_angstrom_of_a_cell_of_the_bare_face": "1 Ta", "area_angstrom2": 37.2, "film_principal_strains": [0.0352, -0.0039], "angle_as_laid_between_film_shortest_in_plane_bond_and_face_shortest_repeat_degrees": 0.0, "k_mesh": [5, 4, 1], "crystals": ["TaN is indexed in P-6m2, with a = 2.930 Å, c = 2.880 Å, as DFT relaxed it. It started from the Crystallography Open Database's entry 1538016, which PET-MAD relaxed first."], "structure_relaxed_by_PET_MAD": {"cell_angstrom": [[-0.0, 5.075, 0.0], [-7.325, 2.537, 0.0], [0.0, 0.0, 25.095]], "elements": ["Ta", "Ta", "Ta", "Ta", "Ta", "N", "N", "N", "N", "N", "Ta", "Ta", "Ta", "Ta", "Ta", "N", "N", "N", "N", "N", "Ta", "Ta", "Ta", "Ta", "Ta", "N", "N", "N", "N", "N", "Ni", "Ni", "Ni", "Ni", "Ni", "Ni", "Ni", "Ni", "Ni", "Ni", "Ni", "Ni", "Ni", "Ni", "Ni", "Ni", "Ni", "Ni", "Ni", "Ni", "Ni", "Ni", "Ni", "Ni"], "positions_angstrom": [[-5.824, 5.09, 12.386], [-2.913, 5.094, 12.408], [-4.43, 2.554, 12.386], [-1.464, 2.555, 12.368], [-7.343, 2.557, 12.407], [-1.466, 0.845, 10.91], [-5.87, 3.383, 10.917], [0.006, 3.38, 10.93], [-4.386, 5.921, 10.916], [-2.937, 3.38, 10.931], [-5.859, 5.075, 9.491], [-2.929, 5.075, 9.496], [-4.396, 2.538, 9.492], [-1.465, 2.537, 9.488], [-0.001, 0.0, 9.496], [-1.465, 0.846, 8.089], [-5.86, 3.383, 8.089], [0.0, 3.383, 8.089], [-4.395, 5.92, 8.089], [-2.93, 3.383, 8.089], [-5.86, 5.074, 6.539], [-2.93, 5.074, 6.539], [-4.395, 2.537, 6.539], [-1.465, 2.537, 6.539], [-7.324, 2.537, 6.539], [-1.464, 0.846, 5.5], [-5.859, 3.384, 5.5], [-7.324, 5.921, 5.5], [-4.394, 5.921, 5.5], [-2.929, 3.384, 5.5], [-1.469, 6.21, 14.403], [-1.469, 8.836, 14.476], [-3.874, 8.811, 14.468], [-6.312, 8.764, 14.431], [-3.95, 6.225, 14.43], [-6.388, 11.347, 14.466], [-0.252, 5.016, 16.19], [-0.248, 7.527, 16.149], [-2.692, 7.527, 16.149], [-5.136, 7.531, 16.174], [-2.686, 10.092, 16.191], [-5.128, 10.068, 16.175], [-1.47, 6.269, 17.862], [-1.47, 8.807, 17.862], [-3.911, 8.807, 17.862], [-6.353, 8.807, 17.862], [-3.911, 6.269, 17.862], [-6.353, 11.344, 17.862], [-0.249, 5.001, 19.596], [-0.249, 7.538, 19.596], [-2.69, 7.538, 19.596], [-5.132, 7.538, 19.596], [-2.69, 10.075, 19.596], [-5.132, 10.075, 19.596]]}, "structure_relaxed_by_DFT": {"cell_angstrom": [[-0.0, 5.075, 0.0], [-7.325, 2.537, 0.0], [0.0, 0.0, 25.095]], "elements": ["Ta", "Ta", "Ta", "Ta", "Ta", "N", "N", "N", "N", "N", "Ta", "Ta", "Ta", "Ta", "Ta", "N", "N", "N", "N", "N", "Ta", "Ta", "Ta", "Ta", "Ta", "N", "N", "N", "N", "N", "Ni", "Ni", "Ni", "Ni", "Ni", "Ni", "Ni", "Ni", "Ni", "Ni", "Ni", "Ni", "Ni", "Ni", "Ni", "Ni", "Ni", "Ni", "Ni", "Ni", "Ni", "Ni", "Ni", "Ni"], "positions_angstrom": [[-5.819, 5.091, 12.374], [-2.908, 5.09, 12.387], [-4.436, 2.554, 12.374], [-1.464, 2.553, 12.364], [-7.347, 2.553, 12.387], [-1.465, 0.841, 10.909], [-5.873, 3.382, 10.913], [0.009, 3.382, 10.922], [-4.382, 5.919, 10.913], [-2.938, 3.381, 10.922], [-5.859, 5.074, 9.491], [-2.929, 5.072, 9.491], [-4.395, 2.536, 9.491], [-1.465, 2.536, 9.491], [-0.0, -0.002, 9.491], [-1.465, 0.846, 8.089], [-5.86, 3.383, 8.089], [0.0, 3.383, 8.089], [-4.395, 5.92, 8.089], [-2.93, 3.383, 8.089], [-5.86, 5.074, 6.539], [-2.93, 5.074, 6.539], [-4.395, 2.537, 6.539], [-1.465, 2.537, 6.539], [-7.324, 2.537, 6.539], [-1.464, 0.846, 5.5], [-5.859, 3.384, 5.5], [-7.324, 5.921, 5.5], [-4.394, 5.921, 5.5], [-2.929, 3.384, 5.5], [-1.468, 6.224, 14.418], [-1.47, 8.844, 14.481], [-3.873, 8.833, 14.467], [-6.32, 8.791, 14.437], [-3.942, 6.253, 14.436], [-6.39, 11.37, 14.467], [-0.254, 5.021, 16.198], [-0.243, 7.534, 16.15], [-2.694, 7.534, 16.15], [-5.142, 7.541, 16.168], [-2.684, 10.096, 16.198], [-5.12, 10.079, 16.168], [-1.469, 6.279, 17.873], [-1.469, 8.817, 17.873], [-3.91, 8.817, 17.873], [-6.352, 8.817, 17.873], [-3.91, 6.279, 17.873], [-6.352, 11.354, 17.873], [-0.248, 5.011, 19.606], [-0.248, 7.548, 19.606], [-2.69, 7.548, 19.606], [-5.131, 7.548, 19.606], [-2.69, 10.085, 19.606], [-5.131, 10.085, 19.606]]}, "work_of_adhesion_is_capped": "The calculated work to part is larger than the metal's own work of cohesion, so the work of adhesion is the latter. The work to part is the interface's, and a margin of under about 0.1 J/m² doesn't settle which would break first.", "run_times": ["search of a film's placings with PET-MAD (54 atoms): 30 s on 16 vCPUs (AMD EPYC).", "r²SCAN+rVV10 relaxation of a slab, 5 runs (24 to 54 atoms): 62 to 215 s each on 16 vCPUs (AMD EPYC, Intel Xeon)."]}